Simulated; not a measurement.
{"series": "dissociative adsorption, as the site changes (reaction: SiCl₄(g) → SiCl₃* + Cl*; crystal: Si; face: (110); cover of the other sites: H)", "what_changes": "the site", "about": "These values are gathered from the members' own records, and the series may have further members that aren't given here. A pair of members is compared in the methods that have both. The methods disagree on it if two put it in opposite orders, each by more than any stated margin, and it's otherwise too close to tell if one is within that margin. Signs are counted likewise. A percentage is null where the mean size is within the margin. Agreement between methods doesn't show that they're right.", "quantities": [{"quantity": "the barrier from the lowest earlier minimum on the surface to the saddle, in eV", "methods_and_checks": [{"for": ["at two bonded surface atoms (bare Si and bare Si)"], "about": "Plane-wave PAW DFT on slabs in the DFT code, with no zero-point terms. A learned potential proposed the structures, r²SCAN+rVV10 converged them, and any other method is a single point on those. This sort of step missed our check against measurements. Against 3 measured activation energies of hydrides' and HCl's sticking on Si(001) and Ge(001), with zero-point terms added and the lowest of our mechanisms for each, r²SCAN+rVV10 was off by 0.33 eV on average (98% of their mean size), and too low in each. On the same structures the error was 0.26 eV (77%) in HSE06-D3(BJ), 0.21 eV (62%) in rev-vdW-DF2, 0.19 eV (57%) in RPBE. An apparent activation energy of sticking is only a rough measure of the saddle's energy from the gas. RPBE has no dispersion term, so can put a state that dispersion binds, as it does a large adsorbed molecule, far too high. The methods' agreement is therefore also counted without it. A value “on a cluster” is a hybrid's on the slab, corrected to the named method on a cluster that is cut from it, and so isn't independent of that hybrid's."}, {"for": ["at two top atoms that face each other across a trough (bare Si and bare Si)"], "about": "Plane-wave PAW DFT on slabs in the DFT code, with no zero-point terms. A learned potential proposed the structures, r²SCAN+rVV10 converged them, and any other method is a single point on those. This sort of step missed our check against measurements. Against 3 measured activation energies of hydrides' and HCl's sticking on Si(001) and Ge(001), with zero-point terms added and the lowest of our mechanisms for each, r²SCAN+rVV10 was off by 0.33 eV on average (98% of their mean size), and too low in each. On the same structures the error was 0.26 eV (77%) in HSE06-D3(BJ), 0.21 eV (62%) in rev-vdW-DF2, 0.19 eV (57%) in RPBE. An apparent activation energy of sticking is only a rough measure of the saddle's energy from the gas. RPBE has no dispersion term, so can put a state that dispersion binds, as it does a large adsorbed molecule, far too high. The methods' agreement is therefore also counted without it."}], "members": [{"member": "at two bonded surface atoms (bare Si and bare Si)", "r²SCAN+rVV10": 0.38, "CCSD(T) on a cluster": 0.48, "HSE06-D3(BJ)": 0.35, "rev-vdW-DF2": 0.35, "RPBE": 0.62, "ωB97M-V on a cluster": 0.42}, {"member": "at two top atoms that face each other across a trough (bare Si and bare Si)", "r²SCAN+rVV10": 0.66, "HSE06-D3(BJ)": 0.59, "rev-vdW-DF2": 0.37, "RPBE": 0.74}], "agreement": {"margin": 0.03, "all methods but CCSD(T) on a cluster and RPBE and ωB97M-V on a cluster": {"on_each_member's_sign": {"agree": 2, "disagree": 0}, "on_each_pair's_order": {"agree": 0, "disagree": 0, "too_close_to_tell": 1}}, "all methods": {"on_each_member's_sign": {"agree": 2, "disagree": 0}, "on_each_pair's_order": {"agree": 0, "disagree": 0, "too_close_to_tell": 1}}, "HSE06-D3(BJ) against r²SCAN+rVV10": {"on_each_member's_sign": {"agree": 2, "disagree": 0}, "on_each_pair's_order": {"agree": 1, "disagree": 0}, "mean_difference": -0.05, "mean_absolute_difference_as_percent_of_the_mean_size": 9.6, "mean_absolute_difference_in_changes_between_members_as_percent_of_their_mean_size": 14.3}, "rev-vdW-DF2 against r²SCAN+rVV10": {"on_each_member's_sign": {"agree": 2, "disagree": 0}, "on_each_pair's_order": {"agree": 0, "disagree": 0, "too_close_to_tell": 1}, "mean_difference": -0.16, "mean_absolute_difference_as_percent_of_the_mean_size": 30.8, "mean_absolute_difference_in_changes_between_members_as_percent_of_their_mean_size": 92.9}, "RPBE against r²SCAN+rVV10": {"on_each_member's_sign": {"agree": 2, "disagree": 0}, "on_each_pair's_order": {"agree": 1, "disagree": 0}, "mean_difference": 0.16, "mean_absolute_difference_as_percent_of_the_mean_size": 30.8, "mean_absolute_difference_in_changes_between_members_as_percent_of_their_mean_size": 57.1}}}, {"quantity": "the largest rise on the whole way from the reactants to the products, any desorption included, in eV", "methods_and_checks": [{"for": ["at two bonded surface atoms (bare Si and bare Si)"], "about": "Plane-wave PAW DFT on slabs in the DFT code, with no zero-point terms. A learned potential proposed the structures, r²SCAN+rVV10 converged them, and any other method is a single point on those. This sort of step missed our check against measurements. Against 3 measured activation energies of hydrides' and HCl's sticking on Si(001) and Ge(001), with zero-point terms added and the lowest of our mechanisms for each, r²SCAN+rVV10 was off by 0.33 eV on average (98% of their mean size), and too low in each. On the same structures the error was 0.26 eV (77%) in HSE06-D3(BJ), 0.21 eV (62%) in rev-vdW-DF2, 0.19 eV (57%) in RPBE. An apparent activation energy of sticking is only a rough measure of the saddle's energy from the gas. RPBE has no dispersion term, so can put a state that dispersion binds, as it does a large adsorbed molecule, far too high. The methods' agreement is therefore also counted without it. A value “on a cluster” is a hybrid's on the slab, corrected to the named method on a cluster that is cut from it, and so isn't independent of that hybrid's."}, {"for": ["at two top atoms that face each other across a trough (bare Si and bare Si)"], "about": "Plane-wave PAW DFT on slabs in the DFT code, with no zero-point terms. A learned potential proposed the structures, r²SCAN+rVV10 converged them, and any other method is a single point on those. This sort of step missed our check against measurements. Against 3 measured activation energies of hydrides' and HCl's sticking on Si(001) and Ge(001), with zero-point terms added and the lowest of our mechanisms for each, r²SCAN+rVV10 was off by 0.33 eV on average (98% of their mean size), and too low in each. On the same structures the error was 0.26 eV (77%) in HSE06-D3(BJ), 0.21 eV (62%) in rev-vdW-DF2, 0.19 eV (57%) in RPBE. An apparent activation energy of sticking is only a rough measure of the saddle's energy from the gas. RPBE has no dispersion term, so can put a state that dispersion binds, as it does a large adsorbed molecule, far too high. The methods' agreement is therefore also counted without it."}], "members": [{"member": "at two bonded surface atoms (bare Si and bare Si)", "r²SCAN+rVV10": 0.38, "CCSD(T) on a cluster": 0.48, "HSE06-D3(BJ)": 0.35, "rev-vdW-DF2": 0.35, "RPBE": 0.83, "ωB97M-V on a cluster": 0.42}, {"member": "at two top atoms that face each other across a trough (bare Si and bare Si)", "r²SCAN+rVV10": 0.66, "HSE06-D3(BJ)": 0.59, "rev-vdW-DF2": 0.37, "RPBE": 0.94}], "agreement": {"margin": 0.03, "all methods but CCSD(T) on a cluster and RPBE and ωB97M-V on a cluster": {"on_each_member's_sign": {"agree": 2, "disagree": 0}, "on_each_pair's_order": {"agree": 0, "disagree": 0, "too_close_to_tell": 1}}, "all methods": {"on_each_member's_sign": {"agree": 2, "disagree": 0}, "on_each_pair's_order": {"agree": 0, "disagree": 0, "too_close_to_tell": 1}}, "HSE06-D3(BJ) against r²SCAN+rVV10": {"on_each_member's_sign": {"agree": 2, "disagree": 0}, "on_each_pair's_order": {"agree": 1, "disagree": 0}, "mean_difference": -0.05, "mean_absolute_difference_as_percent_of_the_mean_size": 9.6, "mean_absolute_difference_in_changes_between_members_as_percent_of_their_mean_size": 14.3}, "rev-vdW-DF2 against r²SCAN+rVV10": {"on_each_member's_sign": {"agree": 2, "disagree": 0}, "on_each_pair's_order": {"agree": 0, "disagree": 0, "too_close_to_tell": 1}, "mean_difference": -0.16, "mean_absolute_difference_as_percent_of_the_mean_size": 30.8, "mean_absolute_difference_in_changes_between_members_as_percent_of_their_mean_size": 92.9}, "RPBE against r²SCAN+rVV10": {"on_each_member's_sign": {"agree": 2, "disagree": 0}, "on_each_pair's_order": {"agree": 1, "disagree": 0}, "mean_difference": 0.365, "mean_absolute_difference_as_percent_of_the_mean_size": 70.2, "mean_absolute_difference_in_changes_between_members_as_percent_of_their_mean_size": 60.7}}}, {"quantity": "the saddle's energy from the gas, in eV", "methods_and_checks": [{"for": ["at two bonded surface atoms (bare Si and bare Si)"], "about": "Plane-wave PAW DFT on slabs in the DFT code, with no zero-point terms. A learned potential proposed the structures, r²SCAN+rVV10 converged them, and any other method is a single point on those. This sort of step missed our check against measurements. Against 3 measured activation energies of hydrides' and HCl's sticking on Si(001) and Ge(001), with zero-point terms added and the lowest of our mechanisms for each, r²SCAN+rVV10 was off by 0.33 eV on average (98% of their mean size), and too low in each. On the same structures the error was 0.26 eV (77%) in HSE06-D3(BJ), 0.21 eV (62%) in rev-vdW-DF2, 0.19 eV (57%) in RPBE. An apparent activation energy of sticking is only a rough measure of the saddle's energy from the gas. RPBE has no dispersion term, so can put a state that dispersion binds, as it does a large adsorbed molecule, far too high. The methods' agreement is therefore also counted without it. A value “on a cluster” is a hybrid's on the slab, corrected to the named method on a cluster that is cut from it, and so isn't independent of that hybrid's."}, {"for": ["at two top atoms that face each other across a trough (bare Si and bare Si)"], "about": "Plane-wave PAW DFT on slabs in the DFT code, with no zero-point terms. A learned potential proposed the structures, r²SCAN+rVV10 converged them, and any other method is a single point on those. This sort of step missed our check against measurements. Against 3 measured activation energies of hydrides' and HCl's sticking on Si(001) and Ge(001), with zero-point terms added and the lowest of our mechanisms for each, r²SCAN+rVV10 was off by 0.33 eV on average (98% of their mean size), and too low in each. On the same structures the error was 0.26 eV (77%) in HSE06-D3(BJ), 0.21 eV (62%) in rev-vdW-DF2, 0.19 eV (57%) in RPBE. An apparent activation energy of sticking is only a rough measure of the saddle's energy from the gas. RPBE has no dispersion term, so can put a state that dispersion binds, as it does a large adsorbed molecule, far too high. The methods' agreement is therefore also counted without it."}], "members": [{"member": "at two bonded surface atoms (bare Si and bare Si)", "r²SCAN+rVV10": 0.02, "CCSD(T) on a cluster": 0.05, "HSE06-D3(BJ)": -0.17, "rev-vdW-DF2": -0.01, "RPBE": 0.83, "ωB97M-V on a cluster": -0.06}, {"member": "at two top atoms that face each other across a trough (bare Si and bare Si)", "r²SCAN+rVV10": 0.34, "HSE06-D3(BJ)": 0.11, "rev-vdW-DF2": 0.05, "RPBE": 0.94}], "agreement": {"margin": 0.03, "all methods but CCSD(T) on a cluster and RPBE and ωB97M-V on a cluster": {"on_each_member's_sign": {"agree": 1, "disagree": 0, "too_close_to_tell": 1}, "on_each_pair's_order": {"agree": 1, "disagree": 0}}, "all methods": {"on_each_member's_sign": {"agree": 1, "disagree": 1}, "on_each_pair's_order": {"agree": 1, "disagree": 0}}, "HSE06-D3(BJ) against r²SCAN+rVV10": {"on_each_member's_sign": {"agree": 1, "disagree": 0, "too_close_to_tell": 1}, "on_each_pair's_order": {"agree": 1, "disagree": 0}, "mean_difference": -0.21, "mean_absolute_difference_as_percent_of_the_mean_size": 116.7, "mean_absolute_difference_in_changes_between_members_as_percent_of_their_mean_size": 12.5}, "rev-vdW-DF2 against r²SCAN+rVV10": {"on_each_member's_sign": {"agree": 1, "disagree": 0, "too_close_to_tell": 1}, "on_each_pair's_order": {"agree": 1, "disagree": 0}, "mean_difference": -0.16, "mean_absolute_difference_as_percent_of_the_mean_size": 88.9, "mean_absolute_difference_in_changes_between_members_as_percent_of_their_mean_size": 81.2}, "RPBE against r²SCAN+rVV10": {"on_each_member's_sign": {"agree": 1, "disagree": 0, "too_close_to_tell": 1}, "on_each_pair's_order": {"agree": 1, "disagree": 0}, "mean_difference": 0.705, "mean_absolute_difference_as_percent_of_the_mean_size": 391.7, "mean_absolute_difference_in_changes_between_members_as_percent_of_their_mean_size": 65.6}}}, {"quantity": "the adsorption energy, in eV", "methods_and_checks": [{"for": ["at two bonded surface atoms (bare Si and bare Si)"], "about": "Plane-wave PAW DFT on slabs in the DFT code, with no zero-point terms. A learned potential proposed the structures, r²SCAN+rVV10 converged them, and any other method is a single point on those. This sort of step missed our check against measurements. Against 3 measured activation energies of hydrides' and HCl's sticking on Si(001) and Ge(001), with zero-point terms added and the lowest of our mechanisms for each, r²SCAN+rVV10 was off by 0.33 eV on average (98% of their mean size), and too low in each. On the same structures the error was 0.26 eV (77%) in HSE06-D3(BJ), 0.21 eV (62%) in rev-vdW-DF2, 0.19 eV (57%) in RPBE. An apparent activation energy of sticking is only a rough measure of the saddle's energy from the gas. RPBE has no dispersion term, so can put a state that dispersion binds, as it does a large adsorbed molecule, far too high. The methods' agreement is therefore also counted without it. A value “on a cluster” is a hybrid's on the slab, corrected to the named method on a cluster that is cut from it, and so isn't independent of that hybrid's."}, {"for": ["at two top atoms that face each other across a trough (bare Si and bare Si)"], "about": "Plane-wave PAW DFT on slabs in the DFT code, with no zero-point terms. A learned potential proposed the structures, r²SCAN+rVV10 converged them, and any other method is a single point on those. This sort of step missed our check against measurements. Against 3 measured activation energies of hydrides' and HCl's sticking on Si(001) and Ge(001), with zero-point terms added and the lowest of our mechanisms for each, r²SCAN+rVV10 was off by 0.33 eV on average (98% of their mean size), and too low in each. On the same structures the error was 0.26 eV (77%) in HSE06-D3(BJ), 0.21 eV (62%) in rev-vdW-DF2, 0.19 eV (57%) in RPBE. An apparent activation energy of sticking is only a rough measure of the saddle's energy from the gas. RPBE has no dispersion term, so can put a state that dispersion binds, as it does a large adsorbed molecule, far too high. The methods' agreement is therefore also counted without it."}], "members": [{"member": "at two bonded surface atoms (bare Si and bare Si)", "r²SCAN+rVV10": -0.35, "CCSD(T) on a cluster": -0.43, "HSE06-D3(BJ)": -0.52, "rev-vdW-DF2": -0.36, "RPBE": 0.21, "ωB97M-V on a cluster": -0.48}, {"member": "at two top atoms that face each other across a trough (bare Si and bare Si)", "r²SCAN+rVV10": -0.32, "HSE06-D3(BJ)": -0.47, "rev-vdW-DF2": -0.32, "RPBE": 0.2}], "agreement": {"margin": 0.03, "all methods but CCSD(T) on a cluster and RPBE and ωB97M-V on a cluster": {"on_each_member's_sign": {"agree": 2, "disagree": 0}, "on_each_pair's_order": {"agree": 0, "disagree": 0, "too_close_to_tell": 1}}, "all methods": {"on_each_member's_sign": {"agree": 0, "disagree": 2}, "on_each_pair's_order": {"agree": 0, "disagree": 0, "too_close_to_tell": 1}}, "HSE06-D3(BJ) against r²SCAN+rVV10": {"on_each_member's_sign": {"agree": 2, "disagree": 0}, "on_each_pair's_order": {"agree": 0, "disagree": 0, "too_close_to_tell": 1}, "mean_difference": -0.16, "mean_absolute_difference_as_percent_of_the_mean_size": 47.8, "mean_absolute_difference_in_changes_between_members_as_percent_of_their_mean_size": null}, "rev-vdW-DF2 against r²SCAN+rVV10": {"on_each_member's_sign": {"agree": 2, "disagree": 0}, "on_each_pair's_order": {"agree": 0, "disagree": 0, "too_close_to_tell": 1}, "mean_difference": -0.005, "mean_absolute_difference_as_percent_of_the_mean_size": 1.5, "mean_absolute_difference_in_changes_between_members_as_percent_of_their_mean_size": null}, "RPBE against r²SCAN+rVV10": {"on_each_member's_sign": {"agree": 0, "disagree": 2}, "on_each_pair's_order": {"agree": 0, "disagree": 0, "too_close_to_tell": 1}, "mean_difference": 0.54, "mean_absolute_difference_as_percent_of_the_mean_size": 161.2, "mean_absolute_difference_in_changes_between_members_as_percent_of_their_mean_size": null}}}, {"quantity": "the reaction energy, in eV", "methods_and_checks": [{"for": ["at two bonded surface atoms (bare Si and bare Si)"], "about": "Plane-wave PAW DFT on slabs in the DFT code, with no zero-point terms. A learned potential proposed the structures, r²SCAN+rVV10 converged them, and any other method is a single point on those. This sort of step missed our check against measurements. Against 3 measured activation energies of hydrides' and HCl's sticking on Si(001) and Ge(001), with zero-point terms added and the lowest of our mechanisms for each, r²SCAN+rVV10 was off by 0.33 eV on average (98% of their mean size), and too low in each. On the same structures the error was 0.26 eV (77%) in HSE06-D3(BJ), 0.21 eV (62%) in rev-vdW-DF2, 0.19 eV (57%) in RPBE. An apparent activation energy of sticking is only a rough measure of the saddle's energy from the gas. RPBE has no dispersion term, so can put a state that dispersion binds, as it does a large adsorbed molecule, far too high. The methods' agreement is therefore also counted without it. A value “on a cluster” is a hybrid's on the slab, corrected to the named method on a cluster that is cut from it, and so isn't independent of that hybrid's."}, {"for": ["at two top atoms that face each other across a trough (bare Si and bare Si)"], "about": "Plane-wave PAW DFT on slabs in the DFT code, with no zero-point terms. A learned potential proposed the structures, r²SCAN+rVV10 converged them, and any other method is a single point on those. This sort of step missed our check against measurements. Against 3 measured activation energies of hydrides' and HCl's sticking on Si(001) and Ge(001), with zero-point terms added and the lowest of our mechanisms for each, r²SCAN+rVV10 was off by 0.33 eV on average (98% of their mean size), and too low in each. On the same structures the error was 0.26 eV (77%) in HSE06-D3(BJ), 0.21 eV (62%) in rev-vdW-DF2, 0.19 eV (57%) in RPBE. An apparent activation energy of sticking is only a rough measure of the saddle's energy from the gas. RPBE has no dispersion term, so can put a state that dispersion binds, as it does a large adsorbed molecule, far too high. The methods' agreement is therefore also counted without it."}], "members": [{"member": "at two bonded surface atoms (bare Si and bare Si)", "r²SCAN+rVV10": -2.26, "CCSD(T) on a cluster": -2.35, "HSE06-D3(BJ)": -2.47, "rev-vdW-DF2": -2.12, "RPBE": -1.09, "ωB97M-V on a cluster": -2.37}, {"member": "at two top atoms that face each other across a trough (bare Si and bare Si)", "r²SCAN+rVV10": -2.21, "HSE06-D3(BJ)": -2.48, "rev-vdW-DF2": -2.28, "RPBE": -1.25}], "agreement": {"margin": 0.03, "all methods but CCSD(T) on a cluster and RPBE and ωB97M-V on a cluster": {"on_each_member's_sign": {"agree": 2, "disagree": 0}, "on_each_pair's_order": {"agree": 0, "disagree": 1}}, "all methods": {"on_each_member's_sign": {"agree": 2, "disagree": 0}, "on_each_pair's_order": {"agree": 0, "disagree": 1}}, "HSE06-D3(BJ) against r²SCAN+rVV10": {"on_each_member's_sign": {"agree": 2, "disagree": 0}, "on_each_pair's_order": {"agree": 0, "disagree": 0, "too_close_to_tell": 1}, "mean_difference": -0.24, "mean_absolute_difference_as_percent_of_the_mean_size": 10.7, "mean_absolute_difference_in_changes_between_members_as_percent_of_their_mean_size": 120.0}, "rev-vdW-DF2 against r²SCAN+rVV10": {"on_each_member's_sign": {"agree": 2, "disagree": 0}, "on_each_pair's_order": {"agree": 0, "disagree": 1}, "mean_difference": 0.035, "mean_absolute_difference_as_percent_of_the_mean_size": 4.7, "mean_absolute_difference_in_changes_between_members_as_percent_of_their_mean_size": 420.0}, "RPBE against r²SCAN+rVV10": {"on_each_member's_sign": {"agree": 2, "disagree": 0}, "on_each_pair's_order": {"agree": 0, "disagree": 1}, "mean_difference": 1.06, "mean_absolute_difference_as_percent_of_the_mean_size": 47.7, "mean_absolute_difference_in_changes_between_members_as_percent_of_their_mean_size": 420.0}}}]}